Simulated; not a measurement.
{"formula": "SmScO3", "space_group": "Pnma", "property": "the electronic and static permittivities, Born charges and optical vibrations at Γ", "method": {"name": "the dielectric response, starting from the crystal as relaxed in RPBE", "program": "our DFT code", "run_in": "RPBE", "as_run": ["Our DFT code calculated the response to a field and the vibrations at Γ by perturbation theory in RPBE, for the relaxed crystal."], "by_quantity": ["birefringence: RPBE, of the electrons alone, at long wavelengths; in size", "refractive index: RPBE, of the electrons alone, at long wavelengths"], "in_general": "Perturbation theory gives the electronic permittivity and, except in most magnets, the Born charges. Where it can't take the ground state's functional, another stands in. Harmonic vibrations give the ions' part. Against measurements, r²SCAN's electronic permittivity was typically 5% off (HSE06's 2%), at worst 31% high or 66% low, and the top frequency 3%. Across 120 crystals, r²SCAN's static permittivity was typically 4% off below 20, and 21% above. Our DFT code gives the electrons' response and force constants. A repeat uses VASP. Our own scripts take slopes where runs give only forces or Berry phases, impose symmetry and sum rules, find the modes, and apply Gonze and Lee's formulas.", "caveats": ["Our PAW files hold the 4f electrons of Sm in the core, as those of a trivalent ion, so its 4f moments and levels are left out unless a method treats that shell by name."]}, "notes": ["Our DFT code calculated the response to a field and the vibrations at Γ by perturbation theory in RPBE, for the relaxed crystal."], "values": {"electronic_permittivity": 4.79, "static_permittivity": 30.5, "refractive_index": 2.189, "birefringence": 0.063, "lowest_optical_vibration_at_Γ_in_cm⁻¹": 83, "highest_vibration_at_Γ_without_the_longitudinal_shift_in_cm⁻¹": 618, "highest_vibration_at_Γ_with_the_longitudinal_shift_in_cm⁻¹": 627}, "structure": {"cell": {"a": 5.844, "b": 8.129, "c": 5.59}, "sites": [["Sm", "4c", 0.058, 0.25, 0.4815], ["Sc", "4a", 0, 0, 0], ["O", "4c", 0.4517, 0.25, 0.6192], ["O", "8d", 0.1981, 0.5631, 0.697]], "relaxed_in": "RPBE", "starting_structure": "a measured one from the Crystallography Open Database"}, "notes_on_the_results": {"notes": ["Electronic permittivity ε∞, with the ions held: 4.85 along a, 4.62 along b and 4.90 along c, with a mean of 4.79. Well below the gap and above the vibrations, the mean gives a refractive index of 2.189, and the birefringence is 0.063.", "Born charges in e, as means over directions: Sm +3.93 (principal values +3.55, +3.92 and +4.31), Sc +4.04, O1 −2.67 (principal values −3.09, −2.95 and −1.96), O2 −2.65 (principal values −3.34, −2.48 and −2.13).", "Static permittivity, with the ions free and the cell held: 26.9 along a, 33.2 along b and 31.3 along c, with a mean of 30.5. Of the 25.7 that the ions add to the mean, 5.21 comes from the vibration at 120 cm⁻¹ (kinetic energy 69% O, 20% Sm and 11% Sc), 4.22 from that at 155 cm⁻¹ (54% O, 30% Sm and 16% Sc) and 2.99 from that at 251 cm⁻¹ (75% Sc and 25% O). The lowest vibration that adds 0.1 or more is at 91 cm⁻¹ (81% Sm and 14% Sc), and adds 0.28. The polar vibrations' mean frequency, weighted by what each adds and taken over inverse squares, is 172 cm⁻¹.", "Optical vibrations at Γ, without the longitudinal shift, run from 83 to 618 cm⁻¹, and number 57. The lowest one's kinetic energy is 77% Sm and 16% O, and the highest one's 100% O. With the field that a long polar wave brings, the highest frequency in any direction is 627 cm⁻¹, and that vibration's kinetic energy is 76% O and 19% Sc."]}, "run_times": {"this_calculation": ["Our DFT code, RPBE DFPT Γ-point phonons, permittivity and Born charges with their ground state (20 atoms, 36 k-points, 144-point k-mesh for the field's response in a reduced basis): 3.6 min on 16 vCPUs (AMD EPYC)."]}}